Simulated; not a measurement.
{"formula": "GaCrS3", "space_group": "C2/c", "property": "magnetic ordering temperature, exchange couplings and magnons", "method": {"name": "r²SCAN fit to collinear orders' energies, with a classical Monte Carlo", "program": "The DFT code and UppASD 6.0.2", "known_error": "On insulators in our tests, it came within a quarter of the measured ordering temperature for 8 of 17, and was mostly too high."}, "notes": ["These values belong to the calculated collinear order, which may well not be the real one, and another order would have others.", "The couplings are from the energies of collinear orders, with the relaxed crystal held. 23 runs were made, in cells of up to 40 atoms. The k-meshes have 16 to 30 points.", "The Curie–Weiss temperature is much rougher than an ordering temperature, and can have the wrong sign where couplings compete.", "A coupling's neighbours are the number of such pairs that an atom of its first site has, on average.", "With the same couplings, quantum spins S would have mean-field and Curie–Weiss temperatures (S + 1)/S times as large as these classical ones.", "For Cr, Mn, Fe and Ni, r²SCAN's couplings are about 1.2 to 2.2 times too strong (judging by Alaei et al., arXiv:2504.15764). Classical spins order too low, which partly hides that in the temperature.", "An element's sites are numbered as they come in the structure.", "The remaining notes are on the crystal's structure and ground state.", "r²SCAN can choose the wrong magnetic order, or give one to a crystal that really has none."], "caution": "Some of these results are doubtful; see the notes after them.", "values": {"neel_temperature_K": 66, "mean_field_temperature_K": 177, "curie_weiss_temperature_K": 141, "model_keeps_the_order": null, "magnon_bandwidth_meV": null, "mean_spins_with_what_they_induce_μB": {"Cr1": 3.0, "Cr2": 3.0}, "chief_couplings": [{"pair": "Cr1–Cr2", "distance_Å": 3.59, "neighbours": 2, "spins": "parallel", "J_meV": 14.7}, {"pair": "Cr1–Cr2", "distance_Å": 3.68, "neighbours": 1, "spins": "parallel", "J_meV": 7.5}, {"pair": "Cr1–Cr2", "distance_Å": 6.01, "neighbours": 2, "spins": "half opposed", "J_meV": 0.21}, {"pair": "Cr1–Cr2", "distance_Å": 6.95, "neighbours": 1, "spins": "opposed", "J_meV": -2.7}, {"pair": "Cr1–Cr2", "distance_Å": 7.01, "neighbours": 2, "spins": "half opposed", "J_meV": -0.43}, {"pair": "Cr1–Cr2", "distance_Å": 7.23, "neighbours": 2, "spins": "parallel", "J_meV": -0.6}, {"pair": "Cr1–Cr1", "distance_Å": 3.64, "neighbours": 2, "spins": "parallel", "J_meV": 6.2}, {"pair": "Cr1–Cr1", "distance_Å": 6.95, "neighbours": 2, "spins": "half opposed", "J_meV": -0.9}, {"pair": "Cr2–Cr2", "distance_Å": 6.03, "neighbours": 2, "spins": "opposed", "J_meV": -0.9}, {"pair": "Cr2–Cr2", "distance_Å": 6.06, "neighbours": 2, "spins": "half opposed", "J_meV": 0.5}, {"pair": "Cr2–Cr2", "distance_Å": 6.22, "neighbours": 2, "spins": "parallel", "J_meV": -0.6}, {"pair": "Cr2–Cr2", "distance_Å": 6.29, "neighbours": 2, "spins": "parallel", "J_meV": 0.7}, {"pair": "Cr2–Cr2", "distance_Å": 7.03, "neighbours": 2, "spins": "half opposed", "J_meV": -1.0}]}, "structure": {"cell": {"a": 11.558, "b": 10.629, "c": 6.221, "beta": 100.23}, "sites": [["Ga", "8f", 0.1822, 0.0939, 0.2981], ["Cr", "4e", 0, 0.4107, 0.25], ["Cr", "4e", 0, 0.7571, 0.25], ["S", "8f", 0.1097, 0.4129, 0.6215], ["S", "8f", 0.122, 0.267, 0.1023], ["S", "8f", 0.1273, 0.0899, 0.6276]], "relaxed_in": "r²SCAN", "starting_structure": "a calculated one from the Alexandria database"}, "ground_state": {"method": "r²SCAN", "program": "dft", "energy_above_hull_meV_per_atom": 43, "magnetic_order": "antiferromagnetic"}, "notes_on_the_results": {"notes": ["They are fitted to E = −Σ J e·e over pairs of unit vectors, so a positive J favours parallel spins. There are 14 couplings, out to 7.2 Å, which take in those of longer bonds. Of the couplings, 1 is too small to tell from none, and taken as none. The fit misses the energies by 0.21 meV per spin, where those energies span 40 meV per spin.", "All of one atom's couplings add up to: Cr1 +50.7, Cr2 +40.2 meV. In such a sum each counts as positive where it favours this order. In the model, parallel spins lie 4.5 meV per spin above this order, with the structure held.", "Cooled in UppASD, the model ends in a spiral or canted state, 0.06 meV per spin below this order. That gain is 0.2% of the cooled state's energy. In that state the Cr1–Cr1 pairs at 6.95 Å that are parallel in this order have a mean cosine of −0.22, and the Cr2–Cr2 pairs at 7.03 Å that are parallel in this order have a mean cosine of −0.24. The gain is under twice what the fit misses its own energies by, so it doesn't show which state is really lower.", "In a classical Monte Carlo (UppASD) the cooled state orders at 66 K, against 177 K in mean field. That state isn't the collinear order that was calculated, but is nearly level with it and has no net moment either, so its temperatures are taken for the crystal's. In one direction its order has next to no stiffness, since its layers or chains are hardly coupled or since couplings cancel, and a lone layer or chain of such spins never quite orders. So the Monte Carlo's figure is only an estimate: the temperature at which the order spreads across the finite sample that was simulated, or across one of its layers. Whether and where the real crystal orders would depend on its anisotropy and on quantum fluctuations, which are left out.", "The remaining notes are on the crystal's structure and ground state.", "The crystal lies 43 meV per atom above another structure of this formula, one built by analogy with a form of GaCrSe₃, in space group Pnma.", "Without a U, the gap in r²SCAN of a compound with moments on an open d shell can be several times too narrow."]}, "run_times": {"this_property": ["r²SCAN single point, 18 runs (40 atoms, spin-polarised): from 11 s (16 k-points) to 21 s (18 k-points) on 16 vCPUs (AMD EPYC), summing to 4.3 min.", "r²SCAN single point, 5 runs (20 atoms, 30 k-points, spin-polarised): 20 to 34 s each on 4 vCPUs (AMD EPYC), summing to 2.2 min.", "UppASD, classical Heisenberg Monte Carlo temperature scan with the model's ground state and spin waves (8 spins and 68 couplings per cell, supercells of some thousands of spins): 2.4 min on 16 vCPUs (AMD EPYC).", "Together these used 1.9 vCPU-hours."]}}